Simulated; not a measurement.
{"formula": "CaAu3Zn2", "space_group": "Cmcm", "property": "Mössbauer parameters", "of": {"nucleus": "197Au"}, "method": {"name": "r²SCAN", "program": "our DFT code", "known_error": "Those of linear gold(I) were 11 to 38% too small, and those of square-planar gold(III) up to 1.9 mm/s off, most of all where the measured one is near zero."}, "notes": ["Spin–orbit coupling is left out, which can move the gradients at and beside Au. In our tests it moved some heavy elements' by next to nothing, and Bi's in Bi₂Se₃ by over half.", "Where the asymmetry is near 1, the signs and Vzz's axis say little.", "The line was fitted to shifts from −1.47 to +2.45 mm/s, so one outside that range may be further off."], "structure": {"cell": {"a": 10.244, "b": 8.955, "c": 5.25}, "sites": [["Ca", "4c", 0, 0.2043, 0.25], ["Au", "4c", 0, 0.5581, 0.25], ["Au", "8g", 0.1871, 0.778, 0.25], ["Zn", "8e", 0.2765, 0, 0]], "relaxed_in": "r²SCAN", "starting_structure": "a calculated one from the Alexandria database"}, "values": {"sites": {"Au1": {"isomer_shift_mm_per_s": null, "quadrupole_splitting_mm_per_s": 1.28, "Vzz_1e21_V_per_m2": 11.5, "asymmetry": 0.55, "Vzz_axis": "along b"}, "Au2": {"isomer_shift_mm_per_s": null, "quadrupole_splitting_mm_per_s": -2.13, "Vzz_1e21_V_per_m2": -17.6, "asymmetry": 0.96, "Vzz_axis": "at 31° to its shortest bond (to Zn)"}}}, "ground_state": {"method": "r²SCAN", "program": "our DFT code", "energy_above_hull_meV_per_atom": 33, "magnetic_order": "none"}, "repeats": [{"of": "a Mössbauer calculation", "report": ["Where the record gives no value, any figure that this repeat has for it isn't a value either.", "Mössbauer parameters of ¹⁹⁷Au, by VASP in r²SCAN, for the crystal at rest and without moments. Every atom is held where it was in our DFT code's calculation of the quadrupole splitting.", "Au1: quadrupole splitting +1.49 mm/s, from Vzz = +13.1 along b and η = 0.67.", "Au2: quadrupole splitting −2.46 mm/s, from Vzz = −20.3 at 31° to its shortest bond (to Zn) and η = 0.95.", "The isomer shift isn't repeated, since VASP gives no density at a nucleus.", "Vzz is in 10²¹ V/m², and the splitting is for Q = +547 mb.", "Spin–orbit coupling is left out, which can move the gradients at and beside Au.", "The number of sites follows from the structure, which the repeat holds, so it isn't checked.", "In our repeats of about 150 crystals, VASP's gradients of over 10²¹ V/m² at Os to Hg differed in size from those of our DFT code by a median 19%, and were the larger four times in five."]}], "notes_on_the_results": {"notes": ["The parameters are for atoms at rest. Velocities are for the γ ray of 77.3 keV. The splitting has the sign of eQVzz, for the ground level's tabulated quadrupole moment Q of +547 mb (Stone, IAEA, INDC(NDS)-0833, 2021). A site's number counts its element's sites in the structure's order.", "At Au1 the isomer shift comes out as +3.37 mm/s.", "At Au2 the isomer shift comes out as +3.74 mm/s.", "By Löwdin's projections in our DFT code, Au1's d orbitals hold 9.76 electrons, and dxy + dx²−y² − (dxz + dyz)/2 − dz² is −0.01, with z along the axis of Vzz; Au2's d orbitals hold 9.77 electrons, and dxy + dx²−y² − (dxz + dyz)/2 − dz² is +0.03, with z along the axis of Vzz. These counts move charge from anions to cations, so they compare only between sites with like neighbours, and to about 0.03 electron. A positive imbalance makes Vzz more positive, but uneven p orbitals, which aren't counted, often outweigh it.", "The isomer shift is against a source in Pt, from the density at the nucleus by a straight line that is fitted to the measured shifts of 12 sites. It misses those by nearly a fifth of their range, so the shift isn't given as a value."]}, "run_times": {"this_property": ["Our DFT code, r²SCAN single point with electric field gradients (12 atoms, 768 k-points): 83 s on 4 vCPUs (Intel Xeon).", "Our DFT code, r²SCAN single point with electric field gradients on a coarser k-mesh as a check (12 atoms, 360 k-points): 28 s on 4 vCPUs (Intel Xeon).", "Our DFT code, r²SCAN single point (12 atoms, 360 k-points): 39 s on 4 vCPUs (AMD EPYC).", "Together these used 10 vCPU-minutes."]}}